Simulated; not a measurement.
{"formula": "Hf2NiSi2", "space_group": "P4/mbm", "property": "orbital make-up of the electronic states", "method": {"name": "r²SCAN, with Löwdin's projections of the states", "program": "our DFT code", "known_error": "In our tests on 61 crystals, our DFT code and VASP agreed within 0.05 eV on a centre and 1 point on a share nine times in ten, but another choice of orbitals often changes a share by 10 to 60% of itself, and typically moves a centre by 0.1 eV, or by 0.3 for an early metal's d and 0.7 for a metal's p."}, "notes": ["Our DFT code projects the states on free atoms' orbitals, made orthogonal by Löwdin's method, and our own script averages over energy, so counts and shares are approximate.", "A shell's centre is the mean energy of the middle 80% of its filled states, over all its element's atoms, and its marks are the means around their 10% and 90% points. Its count includes its share of the bonds, so a formally empty shell has one too.", "Energies are from the Fermi level, and states are counted down to −12 eV, or −17 for Hf 5d and Si 3p. A shell may have gaps between its marks, so its centre is a mean and needn't be a level. Weight in a distant band can pull a mark far out, and the centre too.", "Densities of states are of both spins, and are converged to about 5%, except beside narrow peaks and in dips. Those at the Fermi level are averaged over about 0.1 eV, so beside a steep edge they take in its tail.", "The rest of the states lies in shells that aren't named, such as most elements' outer s, or in no orbital, as between the atoms. Most metals' empty p shells aren't projected on, so their neighbours' counts and shares take in part of that weight.", "These states are calculated without spin–orbit coupling, which would split Hf 5d."], "caution": "The crystal's structure or ground state is in some doubt; see the notes after the results.", "values": {"filled_shells": {"Hf 5d": {"electrons_per_atom": 3.3, "centre_eV": -3.02, "lower_mark_eV": -7.4, "upper_mark_eV": -0.8}, "Ni 3d": {"electrons_per_atom": 8.8, "centre_eV": -2.45, "lower_mark_eV": -3.8, "upper_mark_eV": -1.2}, "Si 3p": {"electrons_per_atom": 3.0, "centre_eV": -4.18, "lower_mark_eV": -7.7, "upper_mark_eV": -1.8}}, "states_at_the_fermi_level_per_eV_per_atom": 0.36, "mean_states_per_eV_per_atom_in_ranges_from_the_fermi_level": {"−1.5 to 0 eV": 0.45, "−0.3 to 0 eV": 0.25, "0 to 0.3 eV": 0.42, "0 to 1.5 eV": 0.5}, "shares_at_the_fermi_level_percent": {"Hf 5d": 59, "Ni 3d": 25, "Si 3p": 11, "the rest": 6}, "states_at_the_fermi_level_per_eV_per_atom_of_its_element": {"Hf 5d": 0.53, "Ni 3d": 0.45, "Si 3p": 0.097}}, "structure": {"cell": {"a": 6.181, "c": 4.062}, "sites": [["Hf", "4g", 0.1722, 0.6722, 0], ["Ni", "2b", 0, 0, 0.5], ["Si", "4h", 0.3654, 0.8654, 0.5]], "relaxed_in": "r²SCAN", "starting_structure": "a calculated one from the Alexandria database"}, "ground_state": {"method": "r²SCAN", "program": "our DFT code", "energy_above_hull_meV_per_atom": 115, "magnetic_order": "none"}, "notes_on_the_results": {"notes": ["Within 1.5 eV of the Fermi level the density of states, per eV and atom and averaged over about 0.1 eV, is highest (0.70) at the lower end of that range. Within 1.5 eV of the Fermi level it is lowest (0.22) at −0.25 eV.", "The remaining notes are on the crystal's structure and ground state.", "The crystal lies 115 meV per atom above another structure of this formula, one from Alexandria in space group C2/m."]}, "run_times": {"this_property": ["Our DFT code, r²SCAN single point with density of states (10 atoms, 324 k-points, 1,936-point k-mesh for the density of states): 56 s on 16 vCPUs (Intel Xeon)."]}}